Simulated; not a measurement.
{"formula": "KNa5Se3", "space_group": "Cmcm", "property": "effective masses", "method": {"name": "r²SCAN+rVV10 without spin–orbit coupling or phonons, as the bare bands' conductivity masses, averaged over each edge's carriers at 300 K", "program": "The DFT code and BoltzTraP2 26.3.1", "known_error": "In our tests against HSE06 with spin–orbit coupling, r²SCAN's mean masses were 8% off for the electrons of 12 semiconductors and 13% off for the holes of nine, which were mostly too light."}, "notes": ["A carrier's mass is the harmonic mean over directions.", "The distance to the next band is the least at one k-point, among the states within 0.1 eV of the edge.", "Coordinates of k are in the reciprocal axes of the conventional cell.", "The remaining notes are on the crystal's structure and ground state.", "The gap in r²SCAN+rVV10 is typically 20 to 30% too narrow, by our tests."], "caution": "Some of these results are doubtful; see the notes after them.", "structure": {"cell": {"a": 4.68, "b": 15.774, "c": 12.983}, "sites": [["K", "4c", 0, 0.1386, 0.25], ["Na", "4a", 0, 0, 0], ["Na", "8f", 0, 0.1948, 0.5684], ["Na", "8f", 0, 0.4563, 0.1381], ["Se", "4c", 0, 0.918, 0.25], ["Se", "8f", 0, 0.3743, 0.5547]], "relaxed_in": "r²SCAN+rVV10", "starting_structure": "a calculated one from the Alexandria database"}, "values": {"electron_mass_mₑ": 0.27, "electron_masses_by_direction_mₑ": {"along b": 0.26, "along c": 0.27, "along a": 0.28}, "electron_density_of_states_mass_mₑ": 0.26, "effective_density_of_conduction_states_at_300_K_per_cm3": 3.4e+18, "conduction_bottom_at": "Γ", "distance_to_the_next_conduction_band_eV": 1.23, "hole_mass_mₑ": 2.5, "hole_masses_by_direction_mₑ": {"along a": 1.7, "along b": 3.1, "along c": 3.6}, "hole_density_of_states_mass_mₑ": 6.0, "effective_density_of_valence_states_at_300_K_per_cm3": 3.7e+20, "valence_top_at": "zone-boundary point k = (0, 1, 0)", "distance_to_the_next_valence_band_eV": 0.0}, "ground_state": {"method": "r²SCAN+rVV10", "program": "dft", "energy_above_hull_meV_per_atom": 56, "magnetic_order": "none"}, "notes_on_the_results": {"notes": ["With spin–orbit coupling the valence top is at Γ, so the holes' masses may differ from these."]}, "run_times": {"this_property": ["r²SCAN+rVV10 single point with band energies, 6 runs (18 atoms, 24 k-points): from 10 s (bands at 30 k-points) to 69 s (bands at 320 k-points) on 16 vCPUs, summing to 3.6 min.", "BoltzTraP2, band interpolation and Boltzmann transport (18 atoms, 11 bands, 570 irreducible k-points): 15 s on 4 vCPUs (AMD EPYC).", "Together these used 58 vCPU-minutes."]}}